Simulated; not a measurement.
{"formula": "GeO2", "space_group": "P4_2/mnm", "property": "relaxed structure and ground state", "method": {"name": "LAK", "program": "VASP 6.6.1", "in_general": "The crystal is relaxed with density functional theory in VASP, a plane-wave PAW code, using LAK, a meta-GGA functional, with spin. DFT starts from a learned potential's guess (PET-MAD or PET-OMat) where that lies near the starting structure, and from the starting structure too where the guess goes far. A few collinear magnetic orders are tried wherever a moment survives, and the relaxation keeps the starting symmetry unless such an order lowers it. All this is at 0 K, for perfectly ordered crystals, without zero-point energy, spin–orbit coupling, a Hubbard U or long-range dispersion forces. VASP gives the energies, forces and stresses, and our own optimiser moves the atoms and the cell, with the stress corrected for the finite cutoff."}, "structure": {"cell": {"a": 4.439, "c": 2.892}, "sites": [["Ge", "2a", 0, 0, 0], ["O", "4f", 0.3066, 0.3066, 0]], "relaxed_in": "LAK", "starting_structure": "a measured one from the Crystallography Open Database", "before_relaxation": {"space_group": "P4_2/mnm", "cell": {"a": 4.397, "c": 2.863}, "sites": [["Ge", "2a", 0, 0, 0], ["O", "4f", 0.3063, 0.3063, 0]]}}, "values": {"volume_Å3_per_atom": 9.5, "density_g_per_cm3": 6.1, "formation_energy_eV_per_atom": -1.82, "band_gap_eV": 2.6, "least_direct_gap_eV": 2.6, "magnetic_order": "none"}, "measured": ["Measured at an unlisted temperature: a = 4.397 Å and c = 2.863 Å (Haines et al., Physics and Chemistry of Minerals, 2000; COD 9006849). The relaxed volume is 3.0% larger. In the measured cell, the relaxed fractional coordinates put every atom within 0.01 Å of its measured place."], "notes_on_the_results": {"notes": ["Relaxed GeO₂: space group P4_2/mnm, 6 atoms in the primitive cell, 9.50 Å³ per atom, 6.10 g/cm³", "Neighbours: Ge has 6 O (4 at 1.89 and 2 at 1.92 Å) [GeO₆ octahedron, angles 80 to 100°]. O has 3 Ge (2 at 1.89 and 1 at 1.92 Å). The shortest Ge–Ge distance is 2.89 Å.", "Formation energy: −1.820 eV per atom, from Ge (space group Fd-3m) and O₂ molecules.", "Magnetism: no moments survive from a start with parallel spins.", "Band gap (LAK): 2.60 eV, direct, at Γ."]}, "run_times": {"this_calculation": ["VASP, LAK single point, 2 runs (6 atoms): 51 s (80 k-points, spin-polarised, light settings) and 56 s (320 k-points) on 4 vCPUs (AMD EPYC).", "The learned potential PET-OMat, finite-difference Hessian to precondition DFT's relaxation (6 atoms): 12 s on 4 vCPUs (AMD EPYC).", "VASP, LAK relaxation (6 atoms, 80 k-points, 3 steps): 92 s on 4 vCPUs (AMD EPYC).", "VASP, LAK single point with band energies (6 atoms, 144 k-points, bands at 121 k-points): 2.0 min on 4 vCPUs (AMD EPYC).", "Together these used 22 vCPU-minutes."]}}